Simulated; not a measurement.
{"formula": "LaNi4Al", "space_group": "Cmmm", "property": "orbital make-up of the electronic states", "method": {"name": "r²SCAN, with Löwdin's projections of the states", "program": "our DFT code", "known_error": "In our tests on 61 crystals, our DFT code and VASP agreed within 0.05 eV on a centre and 1 point on a share nine times in ten, but another choice of orbitals often changes a share by 10 to 60% of itself, and typically moves a centre by 0.1 eV, or by 0.3 for an early metal's d and 0.7 for a metal's p."}, "notes": ["Our DFT code projects the states on free atoms' orbitals, made orthogonal by Löwdin's method, and our own script averages over energy, so counts and shares are approximate.", "A shell's centre is the mean energy of the middle 80% of its filled states, over all its element's atoms, and its marks are the means around their 10% and 90% points. Its count includes its share of the bonds, so a formally empty shell has one too.", "Energies are from the Fermi level, and states are counted down to −12 eV, or −17 for La 5d and Al 3p. A shell may have gaps between its marks, so its centre is a mean and needn't be a level. Weight in a distant band can pull a mark far out, and the centre too.", "Densities of states are of both spins, and are converged to about 5%, except beside narrow peaks and in dips. Those at the Fermi level are averaged over about 0.1 eV, so beside a steep edge they take in its tail.", "The rest of the states lies in shells that aren't named, such as most elements' outer s, or in no orbital, as between the atoms. Most metals' empty p shells aren't projected on, so their neighbours' counts and shares take in part of that weight.", "The d shell of La is wide enough to take in part of the neighbours' states, so its weight in the filled states and at the Fermi level can be too high.", "The f shell of La is empty in the free atom, so its count is mixed in from other states, and its weight in the filled states and at the Fermi level depends much on the projection."], "caution": "The crystal's structure or ground state is in some doubt; see the notes after the results.", "values": {"filled_shells": {"La 5d": {"electrons_per_atom": 2.5, "centre_eV": -2.81, "lower_mark_eV": -5.6, "upper_mark_eV": -0.7}, "La 4f": {"electrons_per_atom": 0.2, "centre_eV": -1.86, "lower_mark_eV": -3.6, "upper_mark_eV": -0.5}, "Ni 3d": {"electrons_per_atom": 8.9, "centre_eV": -1.82, "lower_mark_eV": -3.2, "upper_mark_eV": -0.7}, "Al 3p": {"electrons_per_atom": 2.4, "centre_eV": -3.35, "lower_mark_eV": -6.9, "upper_mark_eV": -0.9}}, "states_at_the_fermi_level_per_eV_per_atom": 0.37, "mean_states_per_eV_per_atom_in_ranges_from_the_fermi_level": {"−1.5 to 0 eV": 1.75, "−0.3 to 0 eV": 0.53, "0 to 0.3 eV": 0.46, "0 to 1.5 eV": 0.6}, "shares_at_the_fermi_level_percent": {"Ni 3d": 59, "La 5d": 15, "Al 3p": 11, "La 4f": 2, "the rest": 13}, "states_at_the_fermi_level_per_eV_per_atom_of_its_element": {"La 5d": 0.33, "La 4f": 0.037, "Ni 3d": 0.33, "Al 3p": 0.25}}, "structure": {"cell": {"a": 5.155, "b": 8.471, "c": 4.024}, "sites": [["La", "2a", 0, 0, 0], ["Ni", "4f", 0.25, 0.25, 0.5], ["Ni", "4i", 0, 0.3307, 0], ["Al", "2c", 0.5, 0, 0.5]], "relaxed_in": "r²SCAN", "starting_structure": "a calculated one from the Materials Project"}, "ground_state": {"method": "r²SCAN", "program": "our DFT code", "energy_above_hull_meV_per_atom": 0, "magnetic_order": "none"}, "notes_on_the_results": {"notes": ["Within 1.5 eV of the Fermi level the density of states, per eV and atom and averaged over about 0.1 eV, is highest (3.64) at −1.00 eV. It stays above half of that from −1.28 to −0.68 eV. Within 1.5 eV of the Fermi level it is lowest (0.34) at +0.05 eV.", "The remaining notes are on the crystal's structure and ground state.", "Learned potentials relaxed some other structures of this formula and put them higher, and DFT didn't calculate them, so one may still be lower."]}, "run_times": {"this_property": ["Our DFT code, r²SCAN single point with density of states (6 atoms, 576 k-points, 3,600-point k-mesh for the density of states): 22 s on 16 vCPUs (AMD EPYC)."]}}